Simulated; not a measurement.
{"formula": "Y4PdCu3", "space_group": "Pmm2", "property": "relaxed structure and formation energy", "method": {"name": "r²SCAN", "program": "dft", "known_error": "On alloys and other crystals with few anions or none in our tests, it missed measured formation enthalpies by 0.05 eV per atom and volumes by 1.5% on average. Its competing phases and elements may have used any of our builds. Put on one zero, their energies agreed within 0.13 meV per atom in nine of ten, but about one magnetic run in fifty ended in another state."}, "notes": ["A learned potential took the relaxation's first steps, and DFT finished it. No distortion of lower symmetry was looked for, except any that an order of spins or orbitals brings, so the crystal may be unstable against one.", "The hull is built from a list of measured and predicted phases of these elements, in the same method. Most of those were relaxed by a learned potential and then loosely by DFT, which in a few left the potential's cell as it was.", "In our tests the cohesive energies of 22 transition metals missed by 0.4 eV per atom on average, and a compound carries its elements' errors in proportion.", "The states at the Fermi level are averaged over about 0.1 eV.", "A label such as Y1 counts that element's sites, in the structure's order.", "The formation energy is relative to hcp Y (ferromagnetic in r²SCAN, unlike the real metal; the moments lower that metal by about 40 meV per Y atom), fcc Pd (ferromagnetic in r²SCAN, unlike the real metal; the moments lower that metal by about 10 meV per Pd atom) and fcc Cu.", "Our list of phases has no other structure of this formula, so none was compared."], "structure": {"cell": {"a": 3.744, "b": 4.494, "c": 10.357}, "sites": [["Y", "1a", 0, 0, 0], ["Y", "1b", 0, 0.5, 0.2766], ["Y", "1c", 0.5, 0, 0.4986], ["Y", "1d", 0.5, 0.5, 0.7765], ["Pd", "1a", 0, 0, 0.7152], ["Cu", "1b", 0, 0.5, 0.561], ["Cu", "1c", 0.5, 0, 0.2085], ["Cu", "1d", 0.5, 0.5, 0.0673]], "relaxed_in": "r²SCAN", "before_relaxation": {"source": "a calculated one from the Alexandria database", "space_group": "Pmm2", "cell": {"a": 3.797, "b": 4.481, "c": 10.402}, "sites": [["Y", "1a", 0, 0, 0], ["Y", "1b", 0, 0.5, 0.2791], ["Y", "1c", 0.5, 0, 0.4986], ["Y", "1d", 0.5, 0.5, 0.7783], ["Pd", "1a", 0, 0, 0.7165], ["Cu", "1b", 0, 0.5, 0.5616], ["Cu", "1c", 0.5, 0, 0.2105], ["Cu", "1d", 0.5, 0.5, 0.0676]]}}, "values": {"formation_energy_eV_per_atom": -0.411, "energy_above_hull_meV_per_atom": 6, "cohesive_energy_eV_per_atom": 4.44, "band_gap_eV": 0.0, "states_at_fermi_level_per_eV_per_atom": 0.7, "unenhanced_sommerfeld_coefficient_mJ_per_K2_per_mol_of_atoms": 1.64, "density_g_per_cm3": 6.22, "volume_Å3_per_atom": 21.78, "magnetic_order": "none", "dimensions_of_bonding": 3, "is_polar": true, "nearest_neighbours_Å": {"Cu–Cu": 2.68, "Pd–Cu": 2.76, "Y–Cu": 2.86, "Y–Pd": 2.92}, "neighbours": {"Y1": "6 Cu (2 at 2.86 and 4 at 3.01 Å), 1 Pd at 2.95 Å and 8 Y (2 at 3.64, 4 at 3.73 and 2 at 3.74 Å)", "Y2": "7 Cu (2 at 2.86, 1 at 2.95 and 4 at 3.01 Å) and 8 Y (2 at 3.64, 4 at 3.72 and 2 at 3.74 Å)", "Y3": "2 Pd at 2.92 Å, 5 Cu at 3.00 Å and 8 Y (2 at 3.65, 4 at 3.72 and 2 at 3.74 Å)", "Y4": "3 Cu (2 at 2.91 and 1 at 3.01 Å), 4 Pd at 2.99 Å and 8 Y (2 at 3.65, 4 at 3.73 and 2 at 3.74 Å)", "Pd": "2 Cu at 2.76 Å and 7 Y (2 at 2.92, 1 at 2.95 and 4 at 2.99 Å)", "Cu1": "2 Pd at 2.76 Å and 7 Y (2 at 2.91, 1 at 2.95 and 4 at 3.00 Å)", "Cu2 and Cu3": "2 Cu at 2.68 Å and 7 Y at 2.86 to 3.01 Å"}, "shortest_distances_of_other_pairs_Å": {"Pd–Pd": 3.74}, "lowest_mixture_of_other_formulas": [{"formula": "YCu", "space_group": "Pnma", "share_of_atoms": 0.5, "formation_energy_eV_per_atom": -0.242, "structure_is_from": "the Materials Project"}, {"formula": "Y2PdCu", "space_group": "P2_1/m", "share_of_atoms": 0.5, "formation_energy_eV_per_atom": -0.591, "structure_is_from": "OQMD"}], "energy_above_that_mixture_meV_per_atom": 6}, "notes_on_the_results": {"notes": ["The relaxed crystal is itself among the listed phases, one from Alexandria.", "No lower state came from starting with parallel or opposed spins."]}, "run_times": {"relaxation_and_ground_state": ["The learned potential PET-MAD, first guess at the structure, which DFT may not use (8 atoms): 13 s on 4 vCPUs (Intel Xeon).", "r²SCAN single point, 8 runs (8 atoms): from 14 s (192 k-points, light settings) to 41 s (192 k-points, spin-polarised, light settings) on 4 vCPUs, summing to 3.9 min.", "r²SCAN single point, 4 runs (16 atoms, 96 k-points, spin-polarised, light settings): 13 to 18 s each on 16 vCPUs (AMD EPYC), summing to 62 s.", "r²SCAN relaxation, 2 runs (8 atoms, 5 steps): 12 s (504 k-points) and 18 s (210 k-points) on 16 vCPUs.", "r²SCAN single point with band energies (8 atoms, 252 k-points, bands at 246 k-points): 9 s on 16 vCPUs (AMD EPYC).", "Together these used 43 vCPU-minutes."]}}